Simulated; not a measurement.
{"formula": "LiCaWF8", "space_group": "I-4", "property": "magnetic ordering temperature, exchange couplings and magnons", "method": {"name": "r²SCAN+U (U = 3 eV on W) fit to collinear orders' energies, with a classical Monte Carlo", "program": "The DFT code and UppASD 6.0.2", "known_error": "On oxides and fluorides with a U it was mostly too low, and came within a quarter of the measured ordering temperature for 7 of 9 in our first test but only 1 of 11 in a second, where it gave 0.1 to 2 times the measured one, and it was far too high for a ferromagnetic iodide."}, "notes": ["These values belong to the calculated collinear order, which may well not be the real one, and another order would have others.", "The couplings are from the energies of collinear orders, with the relaxed crystal held. 6 runs were made, in cells of up to 22 atoms. The k-meshes have 40 to 75 points.", "They are fitted to E = −Σ J e·e over pairs of unit vectors, so a positive J favours parallel spins. There are 3 couplings, out to 7.2 Å, which take in those of longer bonds. They have as many terms as there are energies, so nothing tests the fit.", "The Curie–Weiss temperature is much rougher than an ordering temperature, and can have the wrong sign where couplings compete.", "A coupling's neighbours are the number of such pairs that an atom of its first site has, on average.", "With the same couplings, quantum spins S would have mean-field and Curie–Weiss temperatures (S + 1)/S times as large as these classical ones.", "With a U the couplings and magnons may still be too strong. Classical spins order too low, which can hide that in the temperature.", "The values leave out spin–orbit coupling.", "The remaining notes are on the crystal's structure and ground state.", "The gap in r²SCAN+U may be too narrow, but a U on Mo or W can also open a gap in a crystal that is really a metal.", "The magnetic orders were compared without spin–orbit coupling, which is strong on W, and can change which is lowest.", "r²SCAN+U can choose the wrong magnetic order, or give one to a crystal that really has none.", "A U can give moments to a compound with one d electron that really has none, as it does the metal SrVO₃, and VO₂, whose ions really pair."], "caution": "The crystal's structure or ground state is in some doubt; see the notes after the results.", "structure": {"cell": {"a": 5.066, "c": 10.379}, "sites": [["Li", "2a", 0, 0, 0], ["Ca", "2c", 0, 0.5, 0.25], ["W", "2b", 0, 0, 0.5], ["F", "8g", 0.1403, 0.193, 0.6496], ["F", "8g", 0.1877, 0.7137, 0.069]], "relaxed_in": "r²SCAN+U (U = 3 eV on W)", "starting_structure": "a calculated one, made by putting other elements into a structure from the Materials Project or the Crystallography Open Database and relaxing it with the learned potential PET-OMat"}, "values": {"curie_temperature_K": 0.2, "mean_field_temperature_K": 0.26, "curie_weiss_temperature_K": 0.26, "model_keeps_the_order": true, "magnon_bandwidth_meV": 0.22, "spin_wave_stiffness_meV_Å2": 0.69, "exchange_stiffness_pJ_per_m": 0.0, "mean_spins_with_what_they_induce_μB": {"W": 1.0}, "chief_couplings": [{"pair": "W–W", "distance_Å": 5.07, "neighbours": 4, "J_meV": 0.01}, {"pair": "W–W", "distance_Å": 6.31, "neighbours": 8, "J_meV": 0.0}, {"pair": "W–W", "distance_Å": 7.16, "neighbours": 4, "J_meV": 0.0}]}, "ground_state": {"method": "r²SCAN+U", "program": "dft", "energy_above_hull_meV_per_atom": 14, "magnetic_order": "ferromagnetic", "kind_of_order_is_decided_in_this_method": false}, "notes_on_the_results": {"notes": ["All of one atom's couplings add up to: W +0.07 meV.", "In the model this order is stable against every small turn, so no spiral, canting or other order lies lower.", "The magnons are from linear spin-wave theory without anisotropy. Their stiffness is the geometric mean of three principal values that run from 0.56 to 0.76 meV Å².", "The remaining notes are on the crystal's structure and ground state.", "The magnetic order is undecided, since the lowest states are too close to rank with confidence."]}, "run_times": {"this_property": ["r²SCAN+U single point, 2 runs (22 atoms, 40 k-points, spin-polarised): 23 to 24 s each on 16 vCPUs.", "r²SCAN+U single point, 4 runs (22 atoms, spin-polarised): from 38 s (75 k-points) to 57 s (45 k-points) on 4 vCPUs (Intel Xeon), summing to 3.1 min.", "UppASD, classical Heisenberg Monte Carlo temperature scan with the model's ground state and spin waves (1 spin and 8 couplings per cell, supercells of some thousands of spins): 23 s on 16 vCPUs (AMD EPYC).", "Together these used 31 vCPU-minutes."]}}